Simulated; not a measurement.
{"series": "Ions by the loss of F from CrFₙ, in the gas", "what_changes": "the number of F ligands, n", "about": "These values are gathered from the members' own records, and the series may have further members that aren't given here. A pair of members is compared in the methods that have both. The methods disagree on it if two put it in opposite orders, each by more than any stated margin, and it's otherwise too close to tell if one is within that margin. Signs are counted likewise. A percentage is null where the mean size is within the margin. Agreement between methods doesn't show that they're right.", "quantities": [{"quantity": "the threshold at 0 K of dissociative attachment, with the electron on what is lost, in eV", "methods_and_checks": ["A threshold is the least energy that an electron has to bring for the parts at rest, with no barrier or resonance calculated, and a negative one means that the step gives out energy. Single points in PySCF, in a triple-zeta basis with diffuse functions (quadruple zeta for CCSD(T)), on ωB97X-D3(BJ) structures, with a shared spin–orbit shift and, unless the value is vertical, zero-point energy. A member may never have been made. Each ion has the lowest form that any start reached. Other isomers weren't searched for, and may lie lower. Thresholds of attachment aren't checked against measurements."], "members": [{"member": "e⁻ + CrF → Cr + F⁻", "ωB97M-V": 1.63, "PBE0-D3(BJ)": 1.54, "r²SCAN-D4": 1.68, "B2GP-PLYP-D3(BJ)": 1.48, "CCSD(T)": 1.69}, {"member": "e⁻ + CrF2 → CrF + F⁻", "ωB97M-V": 1.79, "PBE0-D3(BJ)": 1.75, "r²SCAN-D4": 1.82, "B2GP-PLYP-D3(BJ)": 1.84, "CCSD(T)": 1.94}, {"member": "e⁻ + CrF3 → CrF2 + F⁻", "ωB97M-V": 1.24, "PBE0-D3(BJ)": 1.34, "r²SCAN-D4": 1.57, "B2GP-PLYP-D3(BJ)": 1.18, "CCSD(T)": 1.35}, {"member": "e⁻ + CrF4 → CrF3 + F⁻", "ωB97M-V": 0.37, "PBE0-D3(BJ)": 0.45, "r²SCAN-D4": 1.07, "B2GP-PLYP-D3(BJ)": 0.43, "CCSD(T)": 0.45}, {"member": "e⁻ + CrF5 → CrF4 + F⁻", "note": "ωB97M-V is 0.37 eV from CCSD(T) for this value, so the main value is unsure. CCSD(T) is unsure, since its triples move it by 1.13 eV for this value.", "ωB97M-V": -2.36, "PBE0-D3(BJ)": -2.08, "r²SCAN-D4": -1.27, "B2GP-PLYP-D3(BJ)": -1.79, "CCSD(T)": -1.99}], "agreement": {"margin": 0.05, "all methods": {"on_each_member's_sign": {"agree": 5, "disagree": 0}, "on_each_pair's_order": {"agree": 10, "disagree": 0}}, "PBE0-D3(BJ) against ωB97M-V": {"on_each_member's_sign": {"agree": 5, "disagree": 0}, "on_each_pair's_order": {"agree": 10, "disagree": 0}, "mean_difference": 0.066, "mean_absolute_difference_as_percent_of_the_mean_size": 8.0, "mean_absolute_difference_in_changes_between_members_as_percent_of_their_mean_size": 9.2}, "r²SCAN-D4 against ωB97M-V": {"on_each_member's_sign": {"agree": 5, "disagree": 0}, "on_each_pair's_order": {"agree": 10, "disagree": 0}, "mean_difference": 0.44, "mean_absolute_difference_as_percent_of_the_mean_size": 29.8, "mean_absolute_difference_in_changes_between_members_as_percent_of_their_mean_size": 29.0}, "B2GP-PLYP-D3(BJ) against ωB97M-V": {"on_each_member's_sign": {"agree": 5, "disagree": 0}, "on_each_pair's_order": {"agree": 10, "disagree": 0}, "mean_difference": 0.094, "mean_absolute_difference_as_percent_of_the_mean_size": 12.0, "mean_absolute_difference_in_changes_between_members_as_percent_of_their_mean_size": 16.3}, "CCSD(T) against ωB97M-V": {"on_each_member's_sign": {"agree": 5, "disagree": 0}, "on_each_pair's_order": {"agree": 10, "disagree": 0}, "mean_difference": 0.154, "mean_absolute_difference_as_percent_of_the_mean_size": 10.4, "mean_absolute_difference_in_changes_between_members_as_percent_of_their_mean_size": 7.2}}}, {"quantity": "the threshold at 0 K of dissociative ionisation, in eV", "methods_and_checks": ["A threshold is the least energy that an electron has to bring for the parts at rest, with no barrier or resonance calculated, and a negative one means that the step gives out energy. Single points in PySCF, in a triple-zeta basis with diffuse functions (quadruple zeta for CCSD(T)), on ωB97X-D3(BJ) structures, with a shared spin–orbit shift and, unless the value is vertical, zero-point energy. A member may never have been made. Each ion has the lowest form that any start reached. Other isomers weren't searched for, and may lie lower. The check that follows covers only the members that are marked as within it. On 16 measured thresholds of dissociative ionisation (of halomethanes, three hydrides and three carbonyls), ωB97M-V is off by a mean of 0.25 eV (2.1%), which passes the limit of 3% that was set beforehand, as do its trends."], "members": [{"member": "e⁻ + CrF → Cr⁺ + F + 2 e⁻", "ωB97M-V": 11.74, "PBE0-D3(BJ)": 11.82, "r²SCAN-D4": 12.33, "B2GP-PLYP-D3(BJ)": 11.59, "CCSD(T)": 11.82}, {"member": "e⁻ + CrF2 → CrF⁺ + F + 2 e⁻", "ωB97M-V": 13.11, "PBE0-D3(BJ)": 13.13, "r²SCAN-D4": 13.46, "B2GP-PLYP-D3(BJ)": 13.11, "CCSD(T)": 13.28}, {"member": "e⁻ + CrF3 → CrF2⁺ + F + 2 e⁻", "ωB97M-V": 14.32, "PBE0-D3(BJ)": 14.31, "r²SCAN-D4": 14.49, "B2GP-PLYP-D3(BJ)": 14.35, "CCSD(T)": 14.52}, {"member": "e⁻ + CrF4 → CrF3⁺ + F + 2 e⁻", "ωB97M-V": 15.14, "PBE0-D3(BJ)": 15.08, "r²SCAN-D4": 15.2, "B2GP-PLYP-D3(BJ)": 15.11, "CCSD(T)": 15.28}, {"member": "e⁻ + CrF5 → CrF4⁺ + F + 2 e⁻", "ωB97M-V": 13.2, "PBE0-D3(BJ)": 13.17, "r²SCAN-D4": 13.39, "B2GP-PLYP-D3(BJ)": 13.11, "CCSD(T)": 13.21}], "agreement": {"margin": 0.05, "all methods": {"on_each_member's_sign": {"agree": 5, "disagree": 0}, "on_each_pair's_order": {"agree": 9, "disagree": 1}}, "PBE0-D3(BJ) against ωB97M-V": {"on_each_member's_sign": {"agree": 5, "disagree": 0}, "on_each_pair's_order": {"agree": 9, "disagree": 0, "too_close_to_tell": 1}, "mean_difference": 0.0, "mean_absolute_difference_as_percent_of_the_mean_size": 0.3, "mean_absolute_difference_in_changes_between_members_as_percent_of_their_mean_size": 4.1}, "r²SCAN-D4 against ωB97M-V": {"on_each_member's_sign": {"agree": 5, "disagree": 0}, "on_each_pair's_order": {"agree": 9, "disagree": 1}, "mean_difference": 0.272, "mean_absolute_difference_as_percent_of_the_mean_size": 2.0, "mean_absolute_difference_in_changes_between_members_as_percent_of_their_mean_size": 15.5}, "B2GP-PLYP-D3(BJ) against ωB97M-V": {"on_each_member's_sign": {"agree": 5, "disagree": 0}, "on_each_pair's_order": {"agree": 9, "disagree": 0, "too_close_to_tell": 1}, "mean_difference": -0.048, "mean_absolute_difference_as_percent_of_the_mean_size": 0.4, "mean_absolute_difference_in_changes_between_members_as_percent_of_their_mean_size": 5.6}, "CCSD(T) against ωB97M-V": {"on_each_member's_sign": {"agree": 5, "disagree": 0}, "on_each_pair's_order": {"agree": 9, "disagree": 1}, "mean_difference": 0.12, "mean_absolute_difference_as_percent_of_the_mean_size": 0.9, "mean_absolute_difference_in_changes_between_members_as_percent_of_their_mean_size": 5.9}}}, {"quantity": "the threshold at 0 K of dissociative attachment, with the electron on what remains, in eV", "methods_and_checks": ["A threshold is the least energy that an electron has to bring for the parts at rest, with no barrier or resonance calculated, and a negative one means that the step gives out energy. Single points in PySCF, in a triple-zeta basis with diffuse functions (quadruple zeta for CCSD(T)), on ωB97X-D3(BJ) structures, with a shared spin–orbit shift and, unless the value is vertical, zero-point energy. A member may never have been made. Each ion has the lowest form that any start reached. Other isomers weren't searched for, and may lie lower. Thresholds of attachment aren't checked against measurements."], "members": [{"member": "e⁻ + CrF → Cr⁻ + F", "ωB97M-V": 4.41, "PBE0-D3(BJ)": 4.44, "r²SCAN-D4": 4.64, "B2GP-PLYP-D3(BJ)": 4.36, "CCSD(T)": 4.41}, {"member": "e⁻ + CrF2 → CrF⁻ + F", "ωB97M-V": 4.22, "PBE0-D3(BJ)": 4.25, "r²SCAN-D4": 4.44, "B2GP-PLYP-D3(BJ)": 4.32, "CCSD(T)": 4.31}, {"member": "e⁻ + CrF3 → CrF2⁻ + F", "ωB97M-V": 3.04, "PBE0-D3(BJ)": 2.91, "r²SCAN-D4": 3.26, "B2GP-PLYP-D3(BJ)": 2.91, "CCSD(T)": 3.12}, {"member": "e⁻ + CrF4 → CrF3⁻ + F", "note": "CCSD(T) is unsure, since its triples move it by 1.01 eV for this value.", "ωB97M-V": 1.26, "PBE0-D3(BJ)": 1.41, "r²SCAN-D4": 2.32, "B2GP-PLYP-D3(BJ)": 1.28, "CCSD(T)": 1.38}, {"member": "e⁻ + CrF5 → CrF4⁻ + F", "note": "ωB97M-V is 0.41 eV from CCSD(T) for this value, so the main value is unsure. CCSD(T) is unsure, since its triples move it by 2.00 eV for this value.", "ωB97M-V": -2.49, "PBE0-D3(BJ)": -2.09, "r²SCAN-D4": -0.74, "B2GP-PLYP-D3(BJ)": -1.8, "CCSD(T)": -2.08}], "agreement": {"margin": 0.05, "all methods": {"on_each_member's_sign": {"agree": 5, "disagree": 0}, "on_each_pair's_order": {"agree": 9, "disagree": 0, "too_close_to_tell": 1}}, "PBE0-D3(BJ) against ωB97M-V": {"on_each_member's_sign": {"agree": 5, "disagree": 0}, "on_each_pair's_order": {"agree": 10, "disagree": 0}, "mean_difference": 0.096, "mean_absolute_difference_as_percent_of_the_mean_size": 4.8, "mean_absolute_difference_in_changes_between_members_as_percent_of_their_mean_size": 7.0}, "r²SCAN-D4 against ωB97M-V": {"on_each_member's_sign": {"agree": 5, "disagree": 0}, "on_each_pair's_order": {"agree": 10, "disagree": 0}, "mean_difference": 0.696, "mean_absolute_difference_as_percent_of_the_mean_size": 22.6, "mean_absolute_difference_in_changes_between_members_as_percent_of_their_mean_size": 23.3}, "B2GP-PLYP-D3(BJ) against ωB97M-V": {"on_each_member's_sign": {"agree": 5, "disagree": 0}, "on_each_pair's_order": {"agree": 9, "disagree": 0, "too_close_to_tell": 1}, "mean_difference": 0.126, "mean_absolute_difference_as_percent_of_the_mean_size": 6.4, "mean_absolute_difference_in_changes_between_members_as_percent_of_their_mean_size": 10.7}, "CCSD(T) against ωB97M-V": {"on_each_member's_sign": {"agree": 5, "disagree": 0}, "on_each_pair's_order": {"agree": 10, "disagree": 0}, "mean_difference": 0.14, "mean_absolute_difference_as_percent_of_the_mean_size": 4.5, "mean_absolute_difference_in_changes_between_members_as_percent_of_their_mean_size": 5.1}}}]}